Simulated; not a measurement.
{"formula": "BaCa(O2)2", "space_group": "P-1", "property": "Seebeck coefficient against doping and temperature", "of": {"carriers": "electrons"}, "method": {"name": "Boltzmann equation at a constant relaxation time, on r²SCAN's bands with spin–orbit coupling", "program": "The DFT code and BoltzTraP2 26.3.1", "known_error": "In our only tests with gaps over 1 eV in r²SCAN, on three oxides and TiCoSb, whose gaps reach 2.2 eV, it fell short of all 14 measured coefficients, typically by a third."}, "notes": ["BoltzTraP2 interpolated the bands from 661 k-points that symmetry leaves distinct, and misses further points near the edges by about 1 meV.", "Each mass is that of one parabolic band with as many electrons and the same conductivity or Seebeck coefficient.", "The values without an axis are for grains of all orientations side by side. In so low a symmetry the axes are the conductivity's principal ones, which are found anew at each doping and temperature.", "While one sign of carrier conducts, the coefficient depends on how the relaxation time changes with energy, and not on its length. The second set of values has scattering in proportion to the density of states, which in doped crystals missed measurements by more, nearly always falling short, and sometimes had the wrong sign.", "The highest power factor is sought among the dopings of 10¹⁷ to 10²¹ per cm³ that give the coefficient the carriers' own sign, and leave the Fermi level within 0.5 eV of the gap.", "Doping only moves the Fermi level in the static crystal's bands, which is crude at 10²¹ per cm³. Phonon drag and polarons are left out, and whether the crystal can be so doped or so heated isn't calculated.", "The remaining notes are on the crystal's structure and ground state.", "The gap in r²SCAN is typically 20 to 30% too narrow, by our tests."], "values": {"net_doping_per_cm3": [1e+18, 1e+19, 1e+20, 1e+21], "seebeck_coefficient_microvolt_per_K": {"300 K": [-482, -288, -119, -38], "600 K": [-582, -385, -200, -70], "900 K": [-643, -445, -254, -99]}, "seebeck_coefficient_with_scattering_by_density_of_states_microvolt_per_K": {"300 K": [-427, -235, -77, -25], "600 K": [-519, -322, -140, -42], "900 K": [-575, -378, -189, -59]}, "seebeck_coefficient_by_axis_microvolt_per_K": {"best conducting": {"300 K": [-484, -290, -121, -40], "600 K": [-586, -389, -204, -73], "900 K": [-649, -451, -260, -102]}, "second": {"300 K": [-476, -281, -110, -33], "600 K": [-566, -369, -183, -62], "900 K": [-624, -426, -236, -88]}, "third": {"300 K": [-482, -287, -118, -26], "600 K": [-580, -383, -196, -58], "900 K": [-638, -440, -248, -97]}}, "conductivity_over_relaxation_time_1e18_per_ohm_m_s": {"300 K": [0.041, 0.41, 3.9, 33], "600 K": [0.039, 0.38, 3.7, 32], "900 K": [0.036, 0.36, 3.5, 31]}, "conductivity_over_relaxation_time_by_axis_1e18_per_ohm_m_s": {"best conducting": {"300 K": [0.085, 0.85, 8.3, 75], "600 K": [0.082, 0.82, 8.0, 73], "900 K": [0.079, 0.79, 7.8, 71]}, "second": {"300 K": [0.027, 0.27, 2.5, 16], "600 K": [0.023, 0.23, 2.2, 15], "900 K": [0.02, 0.2, 1.9, 15]}, "third": {"300 K": [0.011, 0.11, 1.1, 7.3], "600 K": [0.011, 0.11, 1.0, 7.2], "900 K": [0.0099, 0.099, 0.95, 7.3]}}, "fermi_level_above_the_conduction_band_bottom_eV": {"300 K": [-0.08, -0.02, 0.08, 0.31], "600 K": [-0.22, -0.1, 0.04, 0.31], "900 K": [-0.38, -0.2, -0.01, 0.29]}, "conductivity_mass_in_electron_masses": {"300 K": [0.69, 0.69, 0.72, 0.87], "600 K": [0.73, 0.73, 0.75, 0.88], "900 K": [0.78, 0.78, 0.79, 0.91]}, "seebeck_mass_in_electron_masses": {"300 K": [0.92, 0.92, 0.96, 1.3], "600 K": [0.99, 1.0, 1.0, 1.2], "900 K": [1.1, 1.1, 1.1, 1.2]}, "highest_power_factor_over_relaxation_time_1e10_W_per_m_K2_s": {"300 K": 5.5, "600 K": 18, "900 K": 32}, "doping_at_that_power_factor_per_cm3": {"300 K": 9e+19, "600 K": 4e+20, "900 K": 6e+20}, "seebeck_coefficient_at_that_power_factor_microvolt_per_K": {"300 K": -128, "600 K": -108, "900 K": -133}, "gap_of_these_bands_eV": 3.11}, "structure": {"cell": {"a": 3.963, "b": 4.114, "c": 5.643, "alpha": 88.51, "beta": 87.45, "gamma": 80.05}, "sites": [["Ba", "1a", 0, 0, 0], ["Ca", "1h", 0.5, 0.5, 0.5], ["O", "2i", 0.0641, 0.1594, 0.4968], ["O", "2i", 0.4251, 0.4318, 0.8997]], "relaxed_in": "r²SCAN", "starting_structure": "a calculated one from the Open Quantum Materials Database"}, "ground_state": {"method": "r²SCAN", "program": "dft", "energy_above_hull_meV_per_atom": 72, "magnetic_order": "none"}, "notes_on_the_results": {"notes": ["The bands have a gap of 3.11 eV, against a gap of 3.11 eV without spin–orbit coupling.", "Within 0.3 eV of their bottom, the conduction bands have minima at the zone-boundary point k = (0, 0.5, 0.5) (one valley). Here k is in the reciprocal axes of the conventional cell. Valleys with a barrier of under 15 meV between them count as one."]}, "run_times": {"this_property": ["r²SCAN+SOC single point with band energies, 3 runs (6 atoms, 100 k-points): from 8 s (bands at 182 k-points) to 16 s (bands at 300 k-points) on 16 vCPUs (AMD EPYC), summing to 37 s.", "BoltzTraP2, band interpolation and Boltzmann transport (6 atoms, 6 bands, 661 irreducible k-points): 16 s on 4 vCPUs (AMD EPYC).", "BoltzTraP2, band interpolation and search for valleys (6 atoms, 6 bands, 661 irreducible k-points): 10 s on 4 vCPUs (AMD EPYC).", "Together these used 12 vCPU-minutes."]}}